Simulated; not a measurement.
{"formula": "BaSr2In9", "space_group": "R-3m", "property": "orbital make-up of the electronic states", "method": {"name": "r²SCAN, with Löwdin's projections of the states", "program": "our DFT code", "known_error": "In our tests on 61 crystals, our DFT code and VASP agreed within 0.05 eV on a centre and 1 point on a share nine times in ten, but another choice of orbitals often changes a share by 10 to 60% of itself, and typically moves a centre by 0.1 eV, or by 0.3 for an early metal's d and 0.7 for a metal's p."}, "notes": ["Our DFT code projects the states on free atoms' orbitals, made orthogonal by Löwdin's method, and our own script averages over energy, so counts and shares are approximate.", "A shell's centre is the mean energy of the middle 80% of its filled states, over all its element's atoms, and its marks are the means around their 10% and 90% points. Its count includes its share of the bonds, so a formally empty shell has one too.", "Energies are from the Fermi level, and states are counted down to −17 eV. A shell may have gaps between its marks, so its centre is a mean and needn't be a level. Weight in a distant band can pull a mark far out, and the centre too.", "Densities of states are of both spins, and are converged to about 5%, except beside narrow peaks and in dips. Those at the Fermi level are averaged over about 0.1 eV, so beside a steep edge they take in its tail.", "The rest of the states lies in shells that aren't named, such as most elements' outer s, or in no orbital, as between the atoms. Most metals' empty p shells aren't projected on, so their neighbours' counts and shares take in part of that weight.", "The empty d shells of Ba and Sr are projected on for the shares, and not for the counts.", "The d shells of Ba and Sr are wide enough to take in part of the neighbours' states, so their weight at the Fermi level can be too high.", "These states are calculated without spin–orbit coupling, which would split Ba 5p and In 5p."], "structure": {"cell": {"a": 6.397, "c": 29.801}, "sites": [["Ba", "3a", 0, 0, 0], ["Sr", "6c", 0, 0, 0.1409], ["In", "3b", 0, 0, 0.5], ["In", "6c", 0, 0, 0.3377], ["In", "18h", 0.1611, 0.8389, 0.2488]], "relaxed_in": "r²SCAN", "starting_structure": "a calculated one from the Alexandria database"}, "values": {"filled_shells": {"Ba 5p": {"electrons_per_atom": 6.0, "centre_eV": -14.36, "lower_mark_eV": -14.5, "upper_mark_eV": -14.2}, "In 5s": {"electrons_per_atom": 1.2, "centre_eV": -5.22, "lower_mark_eV": -8.5, "upper_mark_eV": -1.4}, "In 5p": {"electrons_per_atom": 2.2, "centre_eV": -2.91, "lower_mark_eV": -7.3, "upper_mark_eV": -0.5}}, "states_at_the_fermi_level_per_eV_per_atom": 0.5, "mean_states_per_eV_per_atom_in_ranges_from_the_fermi_level": {"−1.5 to 0 eV": 0.46, "−0.3 to 0 eV": 0.46, "0 to 0.3 eV": 0.51, "0 to 1.5 eV": 0.48}, "shares_at_the_fermi_level_percent": {"In 5p": 54, "In 5s": 16, "Sr 4d": 15, "Ba 5d": 10, "the rest": 5}, "states_at_the_fermi_level_per_eV_per_atom_of_its_element": {"Ba 5d": 0.59, "Sr 4d": 0.45, "In 5s": 0.11, "In 5p": 0.37}}, "ground_state": {"method": "r²SCAN", "program": "our DFT code", "energy_above_hull_meV_per_atom": 102, "magnetic_order": "none"}, "notes_on_the_results": {"notes": ["Within 1.5 eV of the Fermi level the density of states, per eV and atom and averaged over about 0.1 eV, is highest (0.58) at +1.30 eV. Within 1.5 eV of the Fermi level it is lowest (0.36) at +0.45 eV."]}, "run_times": {"this_property": ["Our DFT code, r²SCAN single point with density of states, 2 runs (12 atoms, 7×7×7 k-mesh, 12×12×12 k-mesh for the density of states): 37 to 41 s each on 16 vCPUs (AMD EPYC).", "Of these, the runs added for the analysis of the shells (methods run: r²SCAN) used 11 vCPU-minutes.", "Of these, the runs added for the analysis of the Fermi level (methods run: r²SCAN) used 9.9 vCPU-minutes.", "A calculation may also rest on runs that weren't added for it."]}}